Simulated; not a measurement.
{"series": "Loss of Cl from GaClₙ(OH)₃₋ₙ as a radical, in the gas", "what_changes": "the number of Cl ligands, n", "about": "These values are gathered from the members' own records, and the series may have further members that aren't given here. A pair of members is compared in the methods that have both. The methods disagree on it if two put it in opposite orders, each by more than any stated margin, and it's otherwise too close to tell if one is within that margin. Signs are counted likewise. A percentage is null where the mean size is within the margin. Agreement between methods doesn't show that they're right.", "quantities": [{"quantity": "the reaction's enthalpy at 298 K, in kJ/mol", "methods_and_checks": ["Single points, in Gaussian bases, on PBE0-D3(BJ) structures, with shared vibrational and spin–orbit terms. CCSD(T) is in a triple-zeta basis, with MP2's correction to quadruple zeta. A member may never have been made. The check that follows covers only the members that are marked as within it. On 36 measured main-group bond enthalpies (nearly all to H, halogens or alkyls, and none of them to Ga or In), ωB97M-V is off by a mean of 10 kJ/mol (3.1%), and passes the marks that were set beforehand."], "members": [{"member": "GaCl(OH)2", "ωB97M-V": 414.9, "PBE0-D3(BJ)": 410.8, "r²SCAN-D4": 409.5, "ωB97M(2)": 416.3, "CCSD(T)": 417.6}, {"member": "GaCl2(OH)", "ωB97M-V": 407.2, "PBE0-D3(BJ)": 402.6, "r²SCAN-D4": 402.5, "ωB97M(2)": 409.7, "CCSD(T)": 410.2}], "agreement": {"margin": 4.0, "all methods": {"on_each_member's_sign": {"agree": 2, "disagree": 0}, "on_each_pair's_order": {"agree": 1, "disagree": 0}}, "PBE0-D3(BJ) against ωB97M-V": {"on_each_member's_sign": {"agree": 2, "disagree": 0}, "on_each_pair's_order": {"agree": 1, "disagree": 0}, "mean_difference": -4.35, "mean_absolute_difference_as_percent_of_the_mean_size": 1.1, "mean_absolute_difference_in_changes_between_members_as_percent_of_their_mean_size": 6.5}, "r²SCAN-D4 against ωB97M-V": {"on_each_member's_sign": {"agree": 2, "disagree": 0}, "on_each_pair's_order": {"agree": 1, "disagree": 0}, "mean_difference": -5.05, "mean_absolute_difference_as_percent_of_the_mean_size": 1.2, "mean_absolute_difference_in_changes_between_members_as_percent_of_their_mean_size": 9.1}, "ωB97M(2) against ωB97M-V": {"on_each_member's_sign": {"agree": 2, "disagree": 0}, "on_each_pair's_order": {"agree": 1, "disagree": 0}, "mean_difference": 1.95, "mean_absolute_difference_as_percent_of_the_mean_size": 0.5, "mean_absolute_difference_in_changes_between_members_as_percent_of_their_mean_size": 14.3}, "CCSD(T) against ωB97M-V": {"on_each_member's_sign": {"agree": 2, "disagree": 0}, "on_each_pair's_order": {"agree": 1, "disagree": 0}, "mean_difference": 2.85, "mean_absolute_difference_as_percent_of_the_mean_size": 0.7, "mean_absolute_difference_in_changes_between_members_as_percent_of_their_mean_size": 3.9}}}, {"quantity": "the length of the bond that breaks, in Å", "methods_and_checks": ["Relaxed in PBE0-D3(BJ), in the DFT code. On 33 measured gas-phase bond lengths, PBE0-D3(BJ) is off by a mean of 0.009 Å (0.5%), and passes the marks that were set beforehand."], "members": [{"member": "GaCl(OH)2", "PBE0-D3(BJ)": 2.128}, {"member": "GaCl2(OH)", "PBE0-D3(BJ)": 2.114}]}]}